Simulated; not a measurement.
{"formula": "ZrRuAl2", "space_group": "P4/mmm", "property": "orbital make-up of the electronic states", "method": {"name": "r²SCAN, with Löwdin's projections of the states", "program": "our DFT code", "known_error": "In our tests on 61 crystals, our DFT code and VASP agreed within 0.05 eV on a centre and 1 point on a share nine times in ten, but another choice of orbitals often changes a share by 10 to 60% of itself, and typically moves a centre by 0.1 eV, or by 0.3 for an early metal's d and 0.7 for a metal's p."}, "notes": ["Our DFT code projects the states on free atoms' orbitals, made orthogonal by Löwdin's method, and our own script averages over energy, so counts and shares are approximate.", "A shell's centre is the mean energy of the middle 80% of its filled states, over all its element's atoms, and its marks are the means around their 10% and 90% points. Its count includes its share of the bonds, so a formally empty shell has one too.", "Energies are from the Fermi level, and states are counted down to −12 eV, or −17 for Zr 4d and Al 3p. A shell may have gaps between its marks, so its centre is a mean and needn't be a level. Weight in a distant band can pull a mark far out, and the centre too.", "Densities of states are of both spins, and are converged to about 5%, except beside narrow peaks and in dips. Those at the Fermi level are averaged over about 0.1 eV, so beside a steep edge they take in its tail.", "The rest of the states lies in shells that aren't named, such as most elements' outer s, or in no orbital, as between the atoms. Most metals' empty p shells aren't projected on, so their neighbours' counts and shares take in part of that weight."], "values": {"filled_shells": {"Zr 4d": {"electrons_per_atom": 3.2, "centre_eV": -1.58, "lower_mark_eV": -4.5, "upper_mark_eV": -0.2}, "Ru 4d": {"electrons_per_atom": 7.7, "centre_eV": -2.41, "lower_mark_eV": -5.0, "upper_mark_eV": -0.8}, "Al 3p": {"electrons_per_atom": 2.1, "centre_eV": -3.29, "lower_mark_eV": -6.7, "upper_mark_eV": -0.8}}, "states_at_the_fermi_level_per_eV_per_atom": 0.68, "mean_states_per_eV_per_atom_in_ranges_from_the_fermi_level": {"−1.5 to 0 eV": 0.85, "−0.3 to 0 eV": 0.64, "0 to 0.3 eV": 0.62, "0 to 1.5 eV": 0.38}, "shares_at_the_fermi_level_percent": {"Zr 4d": 52, "Ru 4d": 26, "Al 3p": 15, "the rest": 7}, "states_at_the_fermi_level_per_eV_per_atom_of_its_element": {"Zr 4d": 1.43, "Ru 4d": 0.71, "Al 3p": 0.21}}, "structure": {"cell": {"a": 3.054, "c": 6.945}, "sites": [["Zr", "1a", 0, 0, 0], ["Ru", "1b", 0, 0, 0.5], ["Al", "2h", 0.5, 0.5, 0.3026]], "relaxed_in": "r²SCAN", "starting_structure": "a calculated one from the Alexandria database"}, "ground_state": {"method": "r²SCAN", "program": "our DFT code", "energy_above_hull_meV_per_atom": 100, "magnetic_order": "none"}, "notes_on_the_results": {"notes": ["Within 1.5 eV of the Fermi level the density of states, per eV and atom and averaged over about 0.1 eV, is highest (1.36) at −1.10 eV. It stays above half of that from −2.28 to −0.28 eV, which reaches beyond those 1.5 eV. Within 1.5 eV of the Fermi level it is lowest (0.25) at +0.90 eV."]}, "run_times": {"this_property": ["Our DFT code, r²SCAN single point with density of states (4 atoms, 720 k-points, 4,410-point k-mesh for the density of states): 16 s on 4 vCPUs (AMD EPYC)."]}}